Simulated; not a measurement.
{"formula": "Y3Mg3RhCuZn", "space_group": "P-6", "property": "surface energy and work function", "of": {"face": "(1 1 -2 0)", "terminations": ["Y, with Mg at 0.15 Å beneath it as cut", "Y, with Y at 0.80 Å and RhCuZn at 1.45 Å beneath it as cut"]}, "method": {"name": "r²SCAN on a slab", "program": "dft", "known_error": "In our r²SCAN tests, work functions were 0.2 eV too low on average and up to 0.7 (37 faces of 16 crystals), and five elements' mean surface energies within 21% of measurement; compounds' are untested."}, "notes": ["The surface stress is rough: in our test on one face of a metal, it went from 0.8 to 1.9 N/m with the mesh and the thickness.", "The cut breaks 19.5 Y–Mg (3.26 to 3.40 Å), 7.8 Y–Zn (3.11 Å), 3.9 Mg–Cu (2.68 Å), 3.9 Mg–Mg (3.17 Å), 3.9 Y–Cu (3.13 Å), 1.9 Mg–Rh (2.95 Å) and 1.9 Mg–Zn (2.90 Å) bonds per nm², for the two new faces together.", "The slab's two sides differ, so its energy and stress are their means, and any pair of numbers is in the order of the terminations.", "The slab is bare and stoichiometric. A learned potential (PET-OMat) chose its cut and starting positions, from which r²SCAN relaxed it, with its middle held. A reconstruction may have been missed, and no other thickness was tried."], "values": {"mean_surface_energy_J_per_m2": 1.17, "work_function_eV": [3.13, 3.01], "mean_tensile_surface_stress_averaged_over_directions_N_per_m": 0.6, "outer_atoms_move_out_from_slab_middle_A": [{"Y": -0.15}, {"Y": -0.19}]}, "structure": {"cell": {"a": 7.565, "c": 3.919}, "sites": [["Y", "3j", 0.3125, 0.0701, 0], ["Mg", "3k", 0.0887, 0.6617, 0.5], ["Rh", "1b", 0, 0, 0.5], ["Cu", "1c", "1/3", "2/3", 0], ["Zn", "1f", "2/3", "1/3", 0.5]], "relaxed_in": "r²SCAN", "starting_structure": "a calculated one from the Open Quantum Materials Database", "slab": {"atoms": 27, "thickness_A": 11.3, "surface_cell": {"a": 3.92, "b": 13.1, "gamma": 90.0}}}, "ground_state": {"method": "r²SCAN", "program": "dft", "energy_above_hull_meV_per_atom": 0, "magnetic_order": "none"}, "notes_on_the_results": {"notes": ["Another cut of this face gives 1.13 J/m², as the mean of its two sides."]}, "run_times": {"this_property": ["The learned potential PET-OMat, first guess at the structure, which DFT may not use (9 atoms): 8 s on 4 vCPUs (Intel Xeon).", "The learned potential PET-OMat, screening and relaxations of candidate slabs, 3 runs (at most 112 atoms): from 26 s (1 face) to 5.3 min (12 faces) on 16 vCPUs, summing to 6.8 min.", "r²SCAN relaxation in a fixed cell, 5 runs (cell with vacuum): from 20 s (27 atoms, 25 k-points, 5 steps) to 60 s (18 atoms, 50 k-points, 4 steps) on 16 vCPUs, summing to 3.8 min.", "r²SCAN single point, 9 runs: from 10 s (9 atoms, 1,088 k-points) to 98 s (27 atoms, 70 k-points, cell with vacuum) on 16 vCPUs, summing to 6.8 min.", "Together these used 4.6 vCPU-hours.", "These runs were for 5 cuts of its faces together."]}}